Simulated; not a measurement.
{"film": "amorphous In₂O₃", "defect": "one H in an oxygen vacancy", "method": "Plane-wave PAW DFT in VASP 6.6.1, with the potentials In_d, Ga_d_GW, Zn, O and H, at 450 eV, in a periodic amorphous cell of about 72 metal atoms, made self-consistent at the one k-point (¼, ¼, ¼). Each run begins with a rough one in PBEsol, which in a charged cell gives a BRMIX warning, as it starts from neutral atoms. Every run is a single point at a structure that r²SCAN relaxed in our DFT code, in a cell that a learned potential had quenched. A defect's structure is a minimum from a search about one site. It needn't be the lowest there, nor its charge the stable one. The cell has one defect for about 100 O, and a uniform background cancels any charge. Its O are matched to the perfect film's by the least movement, which also names any vacant site, and a distance from the defect is from the nearest of that site and its H. r²SCAN and LAK are meta-GGAs, and HSE06 is a screened hybrid. A quadrupole coupling, as NMR sees it, is C_Q = eQV_zz/h, where V_zz is the largest principal value in size of the electric field gradient at the nucleus, with the atoms at rest and no spin. η is that tensor's asymmetry, from 0 to 1, and near 1 the sign of C_Q means little. Q is 2.85783 for ²H, −25.58 for ¹⁷O, 772 for ¹¹⁵In, 107 for ⁷¹Ga and 122 for ⁶⁷Zn, in mb (Pyykkö, Mol. Phys. 116, 1328, 2018), the last good to 8%. The cores are frozen, so their polarisation is left out. The atoms described are any H, any hydroxyl's O, the nearest metal to any H on metal and, where electrons are trapped, the nearby metal or pair of metals whose spheres gain most s electrons in r²SCAN. Beside an H, those must also match the metals that hold the electrons in our DFT code. If that leaves no O or no metal, the most changed one is added, which is that within 4 Å whose 1s level the defect moves most, up or down. In, Ga and Zn count as bonded to O within 2.65, 2.35 and 2.5 Å, and to H within 2.45, 2.2 and 2.25, and H to O within 1.3.", "film's_making": "The film is modelled by 7 cubic, periodic and stoichiometric cells of 180 atoms, with no surface and no hydrogen of their own. A learned potential cooled each from a melt, at 30 K/ps from 1,900 to 700 K, at no pressure. Most compositions were cooled more slowly, but those like this one then tend to crystallise. 5 more of this film's cells were dropped for beginning to crystallise. r²SCAN relaxed the cells to zero pressure, though a cube keeps a shear stress of about 1 GPa, and aged them: it put a vacancy (neutral, and +2) or a proton at each O, or a hydride beside each metal atom, relaxed, undid that and relaxed again, and kept any form that was over 0.04 eV lower with no O–O or metal–metal bond. A wider search can still find lower ones. A sputtered or ALD film isn't made so, and its structure may differ.", "known_errors": "Against PySCF's r²SCAN with all electrons in 11 small molecules, the gradients at In, Ga and Zn were on average 10 to 12% too small with the usual potentials, and 2 to 4% with semicore ones, which free the next s and p shells. With either they were about 4% too small at O, and 3% too large at H. In four cells of amorphous InGaZnO₄, semicore potentials raised In's by 10%, Ga's by 9% and Zn's by 4%. No value here is corrected for that. In five defects' cells with the usual potentials, a cutoff of 600 eV or four k-points moved an element's in r²SCAN by under 1% on average. No larger cell was tried, and no second code has repeated a film.", "lab_check": "Against seven measured couplings of Zn, Ga and O in crystalline oxides and hydroxides, r²SCAN's median miss was 20%, which misses our bar of 15%, LAK's 20% and HSE06's 18%. r²SCAN's were 20 to 26% too small at three Ga, 43% at the one Zn, and up to 17% too large at three O. With semicore potentials, which we tried afterwards, its median miss was 18%. We found none at In or H, or in a film.", "series": "Quadrupole couplings: single H atoms in oxygen vacancies in amorphous In₂O₃", "cell": {"name": "cell 2, site 78", "atoms_with_no_defect": "In72 O108", "side_Å": 13.55, "film's_density_g/cm³": 6.77}, "charge": "+1", "hydrogen_is": "H on metal", "metals_about_the_vacant_site_in_the_perfect_film": "In3", "atoms_within_4_Å_of_the_defect_or_described_below,_by_their_numbers_in_this_cell,_xyz_in_Å": "the vacant site: 0.03 0.05 -0.06; H 179: 0.00 0.00 0.00; In 23: 0.94 -1.08 1.38; In 69: -1.38 -1.33 -1.04; In 28: -0.25 1.92 -1.65; O 167: -0.24 -2.72 0.36; O 116: -1.58 0.38 -2.35; O 130: 2.45 -1.45 -0.01; O 102: -2.84 -0.89 0.36; O 166: 1.52 2.60 -0.80; O 170: -1.59 2.66 -0.28; O 75: -0.49 -0.82 2.99; O 105: 1.97 0.58 2.42; In 64: 2.21 2.13 1.08; O 147: 0.05 -2.22 -2.37; O 93: 0.92 0.90 -3.18; O 178: 0.13 2.63 2.39; In 38: -2.44 -1.06 2.40; In 68: 1.74 -3.04 -1.26; In 37: -1.94 2.70 1.77; In 35: 3.60 -0.33 -1.25", "nuclei": [{"nucleus": "²H of atom 179", "is": "an H on metal", "neighbours_(and_how_many_O_each_metal_has)": "In at 1.98 Å (5 O), In at 2.18 Å (5 O); nearest O at 2.75 and 2.85 Å", "C_Q_MHz": {"r²SCAN": 0.026, "LAK": 0.028, "HSE06": 0.027}, "η": {"r²SCAN": 0.85, "LAK": 0.85, "HSE06": 0.85}}, {"nucleus": "¹⁷O of atom 147", "is": "the most changed O within 4 Å", "neighbours_(and_how_many_O_each_metal_has)": "In at 2.04 Å (5 O), In at 2.14 Å (5 O), In at 2.18 Å (5 O), In at 2.19 Å (6 O)", "from_the_defect_Å": 3.24, "in_the_perfect_film": "In at 2.06 Å (5 O), In at 2.14 Å (6 O), In at 2.16 Å (5 O), In at 2.18 Å (6 O)", "moved_from_there_Å": 0.05, "in_the_perfect_film_in_r²SCAN": {"C_Q_MHz": 1.51, "η": 0.84}, "C_Q_MHz": {"r²SCAN": 1.64, "LAK": 1.61, "HSE06": -1.72}, "η": {"r²SCAN": 0.98, "LAK": 0.95, "HSE06": 0.93}}, {"nucleus": "¹¹⁵In of atom 23", "is": "the nearest metal to an H on metal", "neighbours": "O at 2.08, 2.16, 2.17, 2.21 and 2.26 Å; H at 1.98 Å; nearest metal In at 3.30 Å", "from_the_defect_Å": 1.98, "in_the_perfect_film": "O at 2.08, 2.10, 2.17, 2.20, 2.23 and 2.28 Å; nearest metal In at 3.31 Å", "moved_from_there_Å": 0.05, "in_the_perfect_film_in_r²SCAN": {"C_Q_MHz": 193, "η": 0.42}, "C_Q_MHz": {"r²SCAN": 162, "LAK": 162, "HSE06": 170}, "η": {"r²SCAN": 0.59, "LAK": 0.59, "HSE06": 0.6}}], "other_atoms_within_4_Å": {"columns": "the atom (and its neighbours), its distance from the defect in Å, C_Q in MHz in the perfect film in r²SCAN, the same here in r²SCAN, LAK and HSE06, and η here in r²SCAN", "rows": ["In 69 (5 O and 1 H, was 6 O) 2.18 246 -174 -175 -181 0.50", "In 28 (5 O) 2.47 176 379 377 394 0.02", "O 167 (In4) 2.76 -3.53 -3.40 -3.23 -3.64 0.58", "O 116 (In3, was In4) 2.82 3.73 4.80 4.46 5.07 0.32", "O 130 (In3) 2.85 -3.76 4.27 3.91 4.51 0.84", "O 102 (In3) 3.00 4.57 4.88 4.50 5.18 0.39", "O 166 (In3) 3.05 5.90 6.07 5.63 6.37 0.43", "O 170 (In3) 3.08 4.83 5.33 4.88 5.66 0.61", "O 75 (In4) 3.14 -2.39 -2.10 -1.92 -2.27 0.27", "O 105 (In4) 3.17 -3.44 -3.46 -3.24 -3.64 0.61", "In 64 (5 O) 3.22 300 292 289 308 0.42", "O 93 (In4) 3.36 -1.93 -1.90 -1.75 -1.99 0.60", "O 178 (In4) 3.55 2.70 2.42 2.28 2.56 0.62", "In 38 (5 O) 3.58 -220 -227 -226 -242 0.70", "In 68 (6 O) 3.72 323 339 334 356 0.15", "In 37 (5 O) 3.76 -206 -196 -194 -207 0.91", "In 35 (5 O) 3.78 -279 -304 -302 -323 0.22"]}, "run_times": ["r²SCAN ground state, with core levels and field gradients, in VASP, 2 runs (180 atoms): 507 to 587 s each on 16 vCPUs (AMD EPYC, Intel Xeon).", "LAK ground state, with core levels and field gradients, in VASP (180 atoms): 984 s on 16 vCPUs (AMD EPYC).", "HSE06 ground state, with core levels and field gradients, in VASP (180 atoms): 3,087 s on 16 vCPUs (AMD EPYC)."]}